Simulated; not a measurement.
{"formula": "Mg(IO3)2", "space_group": "P2_1", "property": "elastic stiffness", "method": {"name": "r²SCAN, from the stresses under strains of about 1% with the atoms relaxed, at 0 K", "program": "dft", "known_error": "In our tests of r²SCAN on semiconductors and insulators without moments, the bulk modulus was typically 6% from the measured one (167 crystals), and the shear modulus 4%, mostly too high (57)."}, "notes": ["The constants are the independent ones, in Voigt's notation, with x along a and y in the plane of a and b.", "The first three moduli are a polycrystal's, as Hill's means of Reuss's and Voigt's bounds, and they give the sound speeds and the Debye temperature. The hydrostatic bulk modulus is a single crystal's, in the limit of zero pressure. The minimum conductivity is Cahill's estimate of what vibrations alone would carry in the same solid fully disordered, at high temperature, and isn't the crystal's.", "An elastically stable crystal can still have unstable vibrations.", "The values leave out spin–orbit coupling.", "The remaining notes are on the crystal's structure and ground state.", "The gap in r²SCAN is typically 20 to 30% too narrow, by our tests."], "caution": "Some of these results are doubtful; see the notes after them.", "values": {"bulk_modulus_GPa": 33.9, "shear_modulus_GPa": 23.5, "young_modulus_GPa": 57.2, "poisson_ratio": 0.22, "elastically_stable": true, "elastic_constants_GPa": {"C11": 101, "C12": 19.5, "C13": 23.1, "C22": 27.0, "C23": 28.9, "C33": 102, "C44": 30.2, "C55": 37.0, "C66": 18.0, "C15": 0.2, "C25": -0.3, "C35": -1.3, "C46": 0.4}, "density_g_per_cm3": 4.62, "hydrostatic_bulk_modulus_GPa": 26.3, "bulk_modulus_bounds_GPa": [26.3, 41.5], "shear_modulus_bounds_GPa": [19.3, 27.6], "universal_anisotropy_index": 2.7, "bulk_over_shear_modulus": 1.44, "young_moduli_along_x_y_z_GPa": [86.5, 17.1, 71.4], "linear_compressibilities_along_x_y_z_per_TPa": [3.23, 35.9, -1.08], "longitudinal_sound_speed_km_per_s": 3.75, "transverse_sound_speed_km_per_s": 2.25, "mean_sound_speed_km_per_s": 2.49, "debye_temperature_K": 301, "minimum_lattice_thermal_conductivity_W_per_m_K": 0.76}, "structure": {"cell": {"a": 5.506, "b": 5.161, "c": 9.457, "beta": 90.33}, "sites": [["Mg", "2a", 0.2325, 0, 0.2455], ["I", "2a", 0.2622, 0.5734, 0.5669], ["I", "2a", 0.2697, 0.0924, 0.8994], ["O", "2a", 0.0127, 0.2331, 0.3731], ["O", "2a", 0.089, 0.2875, 0.7786], ["O", "2a", 0.1567, 0.2143, 0.0662], ["O", "2a", 0.3322, 0.7843, 0.4195], ["O", "2a", 0.4494, 0.7764, 0.1073], ["O", "2a", 0.4712, 0.7216, 0.6925]], "relaxed_in": "r²SCAN", "starting_structure": "a calculated one from the Materials Project"}, "measured": ["The measured bulk modulus is 22.2 GPa, from the measured equation of state (quoted by Liang et al., Progress in Materials Science, 2023).", "A bulk modulus that is fitted to volumes under pressure depends on how fast the fit lets it rise with pressure, and can be off by several per cent. At room temperature it also tends to lie below its value at 0 K."], "ground_state": {"method": "r²SCAN", "program": "dft", "energy_above_hull_meV_per_atom": 0, "magnetic_order": "none"}, "notes_on_the_results": {"notes": ["The crystal is so anisotropic that its polycrystal's moduli are only a rough guide.", "The remaining notes are on the crystal's structure and ground state.", "Only estimates put some other structures of this formula higher, so one may still be lower. They rest on stored DFT results in the DFT code's r²SCAN+rVV10, shifted by a fit to the scale of the DFT code's r²SCAN. Only the shift depends on structures that a learned potential relaxed."]}, "run_times": {"this_property": ["r²SCAN relaxation in a fixed cell for the elastic constants, 9 runs (18 atoms, 72 k-points): from 19 s (3 steps) to 45 s (7 steps) on 16 vCPUs (AMD EPYC), summing to 5.6 min."]}}